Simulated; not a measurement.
{"series": "The hops that limit the travel of guests between the sites in wurtzite AlN, at the charge -2", "what_changes": "the guest", "about": "These values are gathered from the members' own records, and the series may have further members that aren't given here. A pair of members is compared in the methods that have both. The methods disagree on it if two put it in opposite orders, each by more than any stated margin, and it's otherwise too close to tell if one is within that margin. Signs are counted likewise. A percentage is null where the mean size is within the margin. Agreement between methods doesn't show that they're right.", "quantities": [{"quantity": "the migration volume, in Å³", "methods_and_checks": ["Plane-wave PAW DFT, from supercells' stresses, with each method on its own lattice. This kind missed its check against measurements. The main methods missed five measured migration volumes, all small, by 93% of their mean size on average. Only one was in a host with a gap, germanium, where r²SCAN has the right sign but over twice the size. No saddle's anisotropy was checked. A migration volume can depend on the supercell's size, mostly in oxides and Ge. In r²SCAN a larger supercell changed 13 of 77 migration volumes by over 10% and 0.5 Å³, with a median of 19% among those. Ten of them were among the 32 in oxides, and two among the five in Ge."], "members": [{"member": "an interstitial O", "r²SCAN": 2.5, "HSE06": 2.6, "PBEsol": 2.7}, {"member": "an interstitial S", "note": "In its lowest form the added S has taken a site of N, and the atom between the sites is the N that it ousted."}]}]}